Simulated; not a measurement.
{"formula": "Ni2AuIn", "space_group": "Fm-3m", "property": "band gap", "method": {"name": "HSE06, without phonons or spin–orbit coupling", "program": "dft", "known_error": "In our tests HSE06 closed several narrow gaps, of up to 0.3 eV, and an optical one of 0.75 eV. A zero can also be false where the real crystal has a lower symmetry."}, "values": {"band_gap_eV": 0.0, "band_gap_with_spin_orbit_eV": null}, "structure": {"cell": {"a": 6.122}, "sites": [["Ni", "8c", 0.25, 0.25, 0.25], ["Au", "4a", 0, 0, 0], ["In", "4b", 0.5, 0.5, 0.5]], "relaxed_in": "r²SCAN", "starting_structure": "a calculated one from the Alexandria database"}, "ground_state": {"method": "r²SCAN", "program": "dft", "energy_above_hull_meV_per_atom": 64, "band_gap_eV": 0.0, "band_gap_with_spin_orbit_eV": 0.0, "magnetic_order": "none"}, "notes_on_the_results": {"notes": ["HSE06 with spin–orbit coupling wasn't run, since so plain a metal would have no gap with it either."]}, "run_times": {"this_property": ["HSE06 single point with band energies (4 atoms, 7×7×7 k-mesh, bands at 4 k-points): 10 s on 16 vCPUs (AMD EPYC)."]}}